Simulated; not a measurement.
{"formula": "BiNiB3O7", "space_group": "Aem2", "property": "effective masses", "method": {"name": "r²SCAN+U without spin–orbit coupling or phonons, as the bare bands' conductivity masses, averaged over each edge's carriers at 300 K", "program": "The DFT code and BoltzTraP2 26.3.1"}, "notes": ["A carrier's mass is the harmonic mean over directions.", "The distance to the next band is the least at one k-point, among the states within 0.1 eV of the edge.", "Spin–orbit coupling on its heavy atoms can change the masses markedly.", "The moments are held in their order, which a real crystal may have lost at 300 K. Another order, even of nearly the same energy, can halve or double a heavy mass.", "These masses can depend strongly on the U, and with the same U two codes differed by a quarter in one of our tests. Real carriers in such a crystal may hop as small polarons, which are left out.", "The remaining notes are on the crystal's structure and ground state.", "In our tests on oxides of divalent Mn or Ni, the gap in r²SCAN with a U was mostly too narrow, by up to 1.8 eV.", "With spin–orbit coupling a gap in r²SCAN+U is usually too narrow, so it needn't be nearer the real one than the gap without.", "r²SCAN+U can choose the wrong magnetic order, or give one to a crystal that really has none."], "caution": "Some of these results are doubtful; see the notes after them.", "structure": {"cell": {"a": 4.601, "b": 11.88, "c": 8.082}, "sites": [["Bi", "4c", 0.0448, 0.25, 0], ["Ni", "4a", 0, 0, 0.2003], ["B", "4b", 0.5, 0, 0.4455], ["B", "8d", 0.451, 0.1339, 0.6937], ["O", "4c", 0.3201, 0.25, 0.6858], ["O", "8d", 0.2417, 0.1389, 0.1899], ["O", "8d", 0.3114, 0.0729, 0.5497], ["O", "8d", 0.3224, 0.0767, 0.8427]], "relaxed_in": "r²SCAN+U (U = 2.4 eV on Ni)", "starting_structure": "a guess, made by putting other elements into another crystal's structure, and relaxing or resizing it with learned potentials"}, "values": {"electron_mass_mₑ": 0.73, "electron_masses_by_direction_mₑ": {"along c": 0.56, "along a": 0.69, "along b": 1.1}, "electron_density_of_states_mass_mₑ": 0.73, "effective_density_of_conduction_states_at_300_K_per_cm3": 1.6e+19, "distance_to_the_next_conduction_band_of_its_spin_eV": 1.0, "hole_mass_mₑ": 7.4, "hole_masses_by_direction_mₑ": {"along c": 5.6, "along a": 6.4, "along b": 14}, "hole_density_of_states_mass_mₑ": 8.9, "effective_density_of_valence_states_at_300_K_per_cm3": 6.6e+20, "distance_to_the_next_valence_band_of_its_spin_eV": 0.0}, "ground_state": {"method": "r²SCAN+U", "program": "dft", "energy_above_hull_meV_per_atom": 0, "magnetic_order": "antiferromagnetic"}, "notes_on_the_results": {"notes": ["The magnetic cell is twice as large as the crystal's primitive cell. That folds the bands, so the next band can be the same one, brought from another wavevector.", "The remaining notes are on the crystal's structure and ground state.", "The ground state's band edges weren't searched for again with spin–orbit coupling, so its gap with that may be too wide."], "on_the_method": {"known_error": "We have no test on magnets or on bands as narrow as its holes', whose masses depend strongly on the functional and the U, and whose real carriers often hop as small polarons."}}, "run_times": {"this_property": ["r²SCAN+U single point with band energies, 6 runs (48 atoms, 96 k-points, spin-polarised): from 39 s (bands at 1 k-point) to 12 min (bands at 320 k-points) on 16 vCPUs, summing to 26 min.", "BoltzTraP2, band interpolation and Boltzmann transport (48 atoms, 16 bands, 257 irreducible k-points): 5 s on 4 vCPUs (AMD EPYC).", "Together these used 6.8 vCPU-hours."]}}